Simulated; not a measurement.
{"formula": "Sc6C2NSe3", "space_group": "C2/m", "property": "Bader charges", "method": {"name": "r²SCAN, with Bader's analysis of the density", "program": "our DFT code", "known_error": "In our tests on over 100 crystals, our DFT code's and VASP's mean charges of an element differed by 0.01 e in the median, and by about 0.3 e at most, in perchlorates, where our DFT code's match a calculation with all the electrons."}, "notes": ["A Bader charge is not an oxidation state: in a salt it's usually smaller, and in an alloy it also counts how the atoms share the space.", "Our own script averages the atoms' charges, and gives any maximum of the density on a bond between two like atoms of a non-metal or metalloid to those atoms.", "Electrons between the atoms, as in an electride, count as an atom's unless the density has a maximum there."], "values": {"mean_charges_e": {"Sc": 1.74, "C": -2.22, "N": -1.95, "Se": -1.35}, "mean_basin_volumes_Å3": {"Sc": 10.0, "C": 18.6, "N": 16.6, "Se": 25.9}}, "structure": {"cell": {"a": 6.031, "b": 10.444, "c": 6.408, "beta": 108.28}, "sites": [["Sc", "4i", 0.2678, 0, 0.8026], ["Sc", "8j", 0.2324, 0.1667, 0.1972], ["C", "4g", 0, 0.3333, 0], ["N", "2a", 0, 0, 0], ["Se", "2d", 0, 0.5, 0.5], ["Se", "4h", 0, 0.1668, 0.5]], "relaxed_in": "r²SCAN", "starting_structure": "a calculated one from the Alexandria database"}, "ground_state": {"method": "r²SCAN", "program": "our DFT code", "energy_above_hull_meV_per_atom": 22, "magnetic_order": "none"}, "run_times": {"this_property": ["Our DFT code, r²SCAN single point with Bader charges (12 atoms, 8×8×8 k-mesh): 15 s on 16 vCPUs (AMD EPYC)."]}}